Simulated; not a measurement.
{"formula": "ZrO2", "space_group": "Pbca", "property": "point defect", "of": {"defect": "Cl on O's site", "site": ["O", "8c", 0.1277, 0.7104, 0.3742]}, "method": {"name": "HSE06 supercell at one k-point, with the atoms held where r²SCAN left them after a search in PBEsol, and corrected for its size", "program": "VASP 6.6.1, with our DFT code for the band gap and the permittivities, and pydefect 0.10.1 for the correction"}, "notes": ["Charges from +1 to −1 were calculated, in a supercell of 96 atoms whose images lie 10.5 Å apart. There, at one mean-value k-point, away from Γ, VASP relaxed eleven defect structures with PBEsol, and then, with r²SCAN, the best at each charge that the defect held. A relaxation stops, often at its first step in the second functional, once it is predicted to gain under 4 meV more in the first or 8 meV in the second, and that gain is counted. One that runs out of steps may have up to 50 meV left. The size correction (after Kumagai and Oba) uses a static permittivity of 22 to 28 by axis. Of two sites it is on the one that is lowest at a charge of +1, by 0.96 eV in PBEsol. Its other charges were started only there, and on another site its levels may differ.", "Only the nearest neighbours are listed, so longer bonds may be left out.", "The remaining notes are on the crystal's structure and ground state.", "The gap in r²SCAN is typically 20 to 30% too narrow, by our tests."], "caution": "Some of these results are doubtful; see the notes after them.", "structure": {"cell": {"a": 5.099, "b": 10.092, "c": 5.27}, "sites": [["Zr", "8c", 0.247, 0.1156, 0.0342], ["O", "8c", 0.0021, 0.0222, 0.7388], ["O", "8c", 0.1277, 0.7104, 0.3742]], "relaxed_in": "r²SCAN", "starting_structure": "a calculated one from the Materials Project"}, "values": {"host_band_gap_eV": 5.38, "stable_charges": [1, 0], "further_charges_may_be_stable": true, "transition_levels": [{"charges": "+1/0", "above_valence_band_eV": 4.99, "below_conduction_band_eV": 0.39}]}, "ground_state": {"method": "r²SCAN", "program": "our DFT code", "energy_above_hull_meV_per_atom": 13, "magnetic_order": "none"}, "notes_on_the_results": {"notes": ["VASP then ran HSE06 on two of the defect's structures and on the perfect cell, with the atoms held. Those are the states that were stable in r²SCAN or might become so, and the hybrid hasn't tested any other charge. The valence-band top is the perfect cell's highest level, moved by r²SCAN's step from its k-point to the true top, and the gap of 5.4 eV is HSE06's by our DFT code.", "As the Fermi level rises through the gap, the defect's charge goes from +1 to 0. (+1/0) lies 4.99 eV above the valence-band top and 0.39 eV below the conduction-band bottom. No negative state was found to be stable in the gap (but no starting structure put a second electron into the first one's distortion).", "Counting from the valence-band top, the study from r²SCAN's energies, in the same gap, has (+1/0) at 4.77 eV. That study's energy at a charge of 0 isn't plain r²SCAN's, whose self-interaction tends to spread a carrier. The trapped electron's energy is taken from its orbital, as calculated in the same structure without that carrier.", "At a charge of +1, it has 3 Zr at 2.40 to 2.54 Å and 6 O at 2.59 to 2.90 Å, where O had 3 Zr at 2.05 to 2.19 Å and 6 O at 2.54 to 2.98 Å, and lies 0.3 Å off the site. At a charge of 0, with one unpaired electron and 78% of the atoms' spin on two Zr, it has 3 Zr at 2.41 to 2.54 Å and 6 O at 2.62 to 2.88 Å, where O had 3 Zr at 2.05 to 2.19 Å and 6 O at 2.54 to 2.98 Å, and lies 0.3 Å off the site.", "With self-interaction taken out, the study in r²SCAN traps an electron 0.61 eV from the conduction-band bottom, at a charge of 0. Methods can differ by half an eV or more on such a carrier, even on one structure.", "At a charge of −1 the extra electrons spread widely from each of the search's usual starting structures that settled in PBEsol, whose conduction band lies too low. So four distorted starting structures were relaxed again at a k-point where that band lies 0.28 eV higher. None gave a settled structure with those electrons localised in the gap. A DX centre isn't ruled out.", "HSE06 often makes so wide a gap too narrow, by a few tenths of an eV or, in the widest, by over 2 eV, so levels may lie further from one edge or both than is given, and one just inside the true gap may be missed.", "The remaining notes are on the crystal's structure and ground state.", "The crystal lies 13 meV per atom above another structure of this formula, a measured one (COD 2300296) in space group P2_1/c."], "on_the_method": {"known_error": "Twenty donors' levels were 0.13 eV from measured ones on average, but the eight deeper than 0.1 eV were 0.3 off and the worst 1.2."}}, "run_times": {"this_property": ["Our DFT code, r²SCAN single point (24 atoms, 48 k-points): 15 s on 4 vCPUs (AMD EPYC).", "Our DFT code, HSE06 single point with band energies (24 atoms, 18 k-points, bands at 3 k-points): 66 s on 16 vCPUs (AMD EPYC).", "Our DFT code, r²SCAN single point with band energies (24 atoms, 64 k-points, bands at 4 k-points): 18 s on 4 vCPUs (AMD EPYC).", "Our DFT code, r²SCAN DFPT Γ-point phonons, permittivity and Born charges with their ground state (24 atoms, 48 k-points, further k-points of its own for the field's response): 71 s on 16 vCPUs (AMD EPYC).", "pydefect, finite-size charge corrections, 15 runs: 2 to 3 s each on 4 vCPUs (AMD EPYC), summing to 32 s.", "Its runs, timed or not, include those on the perfect crystal, and the semilocal search for the defect's structures."]}}